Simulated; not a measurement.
{"series": "the O 1s line of O that is bonded to two Si at an interface, from that of the β-Ga₂O₃ there, by the stack", "what_changes": "the stack, and the atom's own place and strain", "about": "These values are gathered from the members' own records, and the series may have further members that aren't given here. A pair of members is compared in the methods that have both. The methods disagree on it if two put it in opposite orders, each by more than any stated margin, and it's otherwise too close to tell if one is within that margin. Signs are counted likewise. A percentage is null where the mean size is within the margin. Agreement between methods doesn't show that they're right.", "quantities": [{"quantity": "its shift, in eV", "methods_and_checks": ["XPS binding energies by ΔSCF in VASP 6.6.1, with plane waves to 420 eV and PAW potentials, in the screened hybrid HSE06, the meta-GGA r²SCAN and the GGA PBEsol, each self-consistent. A binding energy is the total energy with one core electron taken from one atom, less the ground state's, with the atoms held. The valence electrons relax about the hole. The hole is spherical and has no spin, and the other core electrons are frozen, so there are no multiplets, spin–orbit splittings, satellites or widths. The structures were relaxed beforehand in our DFT code's HSE06. The runs have the one k-point (¼, ¼, ¼). The electron leaves the cell, and the hole's periodic images are removed by this study's own solution of Komsa and Pasquarello's model, with the layers' calculated optical permittivities. That leaves a lone hole at its nearest interface, with the thick layer on each side going on for ever, and with any layer of under 8.5 Å between them as it is. No layer has free carriers. Each binding energy is calculated as a difference from the same line in a gas, and put on an absolute scale by the measured O 1s at 539.9 eV in H₂O (as given in Huang, J. Chem. Theory Comput., 20, 7990, 2024). A shift uses no measured value. The valence edge of β-Ga₂O₃ is its bulk's, at the layer's middle in the clean stack, in each functional's own bands, and a crystal's includes spin–orbit coupling. Its distance from this cell's last filled level is our DFT code's, with r²SCAN's for PBEsol. A measurement from the Fermi level is higher by that level's height over the edge. Against measurements, this study's HSE06 values (r²SCAN's at metals) were off on average by 0.32 eV (28.4%) in 55 shifts of atoms at interfaces or defects (with the right sign in 50 of the 51 of 0.3 eV or more), 0.33 eV (12.1%) in 16 shifts between layers (with the right sign in 16 of the 16 of 0.3 eV or more) and 0.42 eV (42% of a typical shift of 1 eV) in 38 lines counted from another element's or from a metal's Fermi level. Our marks are 25% with nine right signs in ten for each of the first two groups, and 0.5 eV for the third. By those, the first misses. Without GeO₂'s values, whose miss led us to change Ge's PAW file, the first group was 0.29 eV (26.6%) off, and the first misses. 49 more measured values have no calculated one. A measured peak's assignment to a bonding is itself often inferred, and some were measured on another shell, as Ga's and Ge's 3d. Of the shifts in the first two groups, O's 12 were 0.50 eV (32.1%) off. As a test of the frozen core, HSE06's shifts between gas molecules were set against all-electron ΔSCF in PySCF: O 1s was, on average over 15 shifts, 0.02 eV (1%) off. Each value is one atom's, in one small model, and atoms of one bonding differ by a few tenths of an eV in a glass. The core is frozen but for the hole."], "members": [{"member": "O227 in a stack of amorphous SiO₂ on β-Ga₂O₃(-201), 1.4 Å into the amorphous SiO₂ from interface 1", "note": "In HSE06 the clean stack has filled states on O up to 0.4 eV over the crystal's valence edge, which can take a hole from a defect.", "HSE06": 1.45, "r²SCAN": 1.47, "PBEsol": 1.38}, {"member": "O240 in a stack of amorphous SiO₂ on β-Ga₂O₃(001), 1.5 Å into the amorphous SiO₂ from interface 2", "HSE06": 0.84, "r²SCAN": 0.86, "PBEsol": 0.79}, {"member": "O273 in a stack of amorphous SiO₂ on β-Ga₂O₃(010), 1.6 Å into the amorphous SiO₂ from interface 1", "HSE06": 1.25, "r²SCAN": 1.28, "PBEsol": 1.21}], "agreement": {"margin": 0.1, "all methods": {"on_each_member's_sign": {"agree": 3, "disagree": 0}, "on_each_pair's_order": {"agree": 3, "disagree": 0}}, "r²SCAN against HSE06": {"on_each_member's_sign": {"agree": 3, "disagree": 0}, "on_each_pair's_order": {"agree": 3, "disagree": 0}, "mean_difference": 0.0233, "mean_absolute_difference_as_percent_of_the_mean_size": 2.0, "mean_absolute_difference_in_changes_between_members_as_percent_of_their_mean_size": 1.6}, "PBEsol against HSE06": {"on_each_member's_sign": {"agree": 3, "disagree": 0}, "on_each_pair's_order": {"agree": 3, "disagree": 0}, "mean_difference": -0.0533, "mean_absolute_difference_as_percent_of_the_mean_size": 4.5, "mean_absolute_difference_in_changes_between_members_as_percent_of_their_mean_size": 4.9}}}]}